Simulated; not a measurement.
{"formula": "NiZn", "space_group": "P4/mmm", "property": "orbital make-up of the electronic states", "method": {"name": "r²SCAN, with Löwdin's projections of the states", "program": "our DFT code", "known_error": "In our tests on 61 crystals, our DFT code and VASP agreed within 0.05 eV on a centre and 1 point on a share nine times in ten, but another choice of orbitals often changes a share by 10 to 60% of itself, and typically moves a centre by 0.1 eV, or by 0.3 for an early metal's d and 0.7 for a metal's p."}, "notes": ["Our DFT code projects the states on free atoms' orbitals, made orthogonal by Löwdin's method, and our own script averages over energy, so counts and shares are approximate.", "A shell's centre is the mean energy of the middle 80% of its filled states, over all its element's atoms, and its marks are the means around their 10% and 90% points. Its count includes its share of the bonds, so a formally empty shell has one too.", "In our tests against measurement (in arXiv:1505.05245 and arXiv:2007.11150), r²SCAN put the d states of Zn and Cd 1.6 to 3.2 eV too high.", "Energies are from the Fermi level, and states are counted down to −12 eV, or −17 for Zn 3d. A shell may have gaps between its marks, so its centre is a mean and needn't be a level. Weight in a distant band can pull a mark far out, and the centre too.", "Densities of states are of both spins, and are converged to about 5%, except beside narrow peaks and in dips. Those at the Fermi level are averaged over about 0.1 eV, so beside a steep edge they take in its tail.", "The rest of the states lies in shells that aren't named, such as most elements' outer s, or in no orbital, as between the atoms. Most metals' empty p shells aren't projected on, so their neighbours' counts and shares take in part of that weight.", "The remaining notes are on the crystal's structure and ground state.", "A real form can lie above another if it is made at high pressure or temperature. DFT can also misrank two forms, as r²SCAN puts rutile above anatase, and hcp Co above bcc."], "caution": "The crystal's structure or ground state is in some doubt; see the notes after the results.", "values": {"filled_shells": {"Ni 3d": {"electrons_per_atom": 9.1, "centre_eV": -1.85, "lower_mark_eV": -3.5, "upper_mark_eV": -1.0}, "Zn 3d": {"electrons_per_atom": 10.0, "centre_eV": -7.47, "lower_mark_eV": -7.9, "upper_mark_eV": -6.8}}, "states_at_the_fermi_level_per_eV_per_atom": 0.45, "mean_states_per_eV_per_atom_in_ranges_from_the_fermi_level": {"−1.5 to 0 eV": 1.25, "−0.3 to 0 eV": 0.48, "0 to 0.3 eV": 0.48, "0 to 1.5 eV": 0.35}, "shares_at_the_fermi_level_percent": {"Ni 3d": 62, "Zn 3d": 1, "the rest": 36}, "states_at_the_fermi_level_per_eV_per_atom_of_its_element": {"Ni 3d": 0.56, "Zn 3d": 0.01}}, "structure": {"cell": {"a": 2.898, "c": 2.753}, "sites": [["Ni", "1a", 0, 0, 0], ["Zn", "1d", 0.5, 0.5, 0.5]], "relaxed_in": "r²SCAN", "starting_structure": "a calculated one from the Open Quantum Materials Database"}, "ground_state": {"method": "r²SCAN", "program": "our DFT code", "energy_above_hull_meV_per_atom": 11, "magnetic_order": "none"}, "notes_on_the_results": {"notes": ["Within 1.5 eV of the Fermi level the density of states, per eV and atom and averaged over about 0.1 eV, is highest (3.92) at −1.20 eV. It stays above half of that from −1.93 to −1.07 eV, which reaches beyond those 1.5 eV. Within 1.5 eV of the Fermi level it is lowest (0.22) at −0.45 eV.", "The remaining notes are on the crystal's structure and ground state.", "The crystal's relaxation began in space group Pmma with 4 atoms in the primitive cell, and ended within 0.03 Å of the higher symmetry of space group P4/mmm.", "The crystal lies 11 meV per atom above another structure of this formula, one from the Materials Project in space group P4/mmm too, with much the same sites.", "The lower structure of this formula is probably the crystal itself, calculated on other k-points, so the energy above the hull may be only their error."]}, "run_times": {"this_property": ["Our DFT code, r²SCAN single point with density of states (2 atoms, 1,872 k-points, 12,696-point k-mesh for the density of states): 14 s on 4 vCPUs (Intel Xeon)."]}}